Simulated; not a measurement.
{"formula": "NaMnSb", "space_group": "P4/nmm", "property": "lattice thermal conductivity", "of": {"temperature_K": 300}, "method": {"name": "the phonons' Boltzmann equation with three-phonon, four-phonon and isotope scattering but none by spins, and wave-like tunnelling between branches, on forces from r²SCAN", "program": "The DFT code, phono3py 4.13 and FourPhonon 1.3, with our own scripts for the force constants", "known_error": "In our test of r²SCAN near 300 K on 44 crystals that are bonded in three dimensions, it lay typically 13% above single crystals' measured values and 50% above polycrystals', and one in ten was off by a factor of 2. None of those was a metal or a magnet, or held hydrogen."}, "notes": ["The crystal is taken as perfectly ordered, and any mixing of its elements on one kind of site, as in a solid solution, would usually lower the conductivity, and greatly if their masses differ widely.", "The conductivity is a mean over directions, for the perfect lattice as it is at 0 K, whether or not that survives to this temperature.", "The force constants were fitted to the forces in 108 randomly displaced supercells, with Born charges found by perturbation theory with PBEsol+U, on the crystal as relaxed in that, with a U of 3.9 eV on Mn.", "The forces are those of the antiferromagnetic state that was calculated, at 0 K. Heat that the spins carry is left out, and so is their scattering of phonons. That scattering would lower the lattice's part, above all where the spins are disordered. In our test at 300 K, MnF₂, MnO and MnTe, and NiO and Fe₂O₃ with a U, came out at 0.7 to 1.4 times their measured conductivities, but Cr₂O₃ at 3.4 times.", "The strongest bonds set the cubic forces' share, which says little of a loosely held atom.", "The carriers' medians are weighted by the heat that each mode carries, and that of the free path needn't be the product of the other two. These medians follow whichever modes still carry the heat, so more scattering can raise them.", "The carriers' speed along a direction is only its part that way, and the figures that name no direction are of the mean.", "Branches are counted from the lowest at each wavevector.", "The phonons' mesh has 2,025 wavevectors, and a listed mode's share of the heat is that of all its equivalent wavevectors together. The modes nearest Γ also stand for the longer waves that the mesh misses, so their shares, and those of the lowest frequencies, depend on the mesh.", "Tunnelling between branches is in the conductivity, and is left out of the shares of the heat and of the medians.", "The grains' walls are taken to scatter every phonon. The values by axis within one grain include tunnelling.", "The heat capacity and the diffusivity too are the vibrations' alone.", "Wavevectors q are in the reciprocal axes of the conventional cell.", "The values leave out spin–orbit coupling.", "The remaining notes are on the crystal's structure and ground state.", "r²SCAN can choose the wrong magnetic order, or give one to a crystal that really has none."], "caution": "The crystal's structure or ground state is in some doubt; see the notes after the results.", "values": {"conductivity_W_per_m_K": 3.3, "conductivity_by_axis_W_per_m_K": {"a": 4.1, "b": 4.1, "c": 1.8}, "isotopically_pure_conductivity_W_per_m_K": 3.3, "conductivity_in_100_nm_grains_W_per_m_K": 2.3, "conductivity_by_axis_within_one_100_nm_grain_W_per_m_K": {"a": 2.8, "b": 2.8, "c": 1.1}, "frequency_below_which_heat_is_carried_in_100_nm_grains_cm-1": {"50%": 55, "90%": 120}, "percent_of_heat_by_the_lowest_three_branches_in_100_nm_grains": 74, "lattice_thermal_diffusivity_mm2_per_s": 2.1, "isochoric_heat_capacity_MJ_per_m3_K": 1.62, "heat_carriers": {"median_free_path_nm": 27, "median_speed_km_per_s": 1.9, "median_lifetime_ps": 13, "percent_of_heat_capacity_that_carries_half_the_heat": 1.7}, "heat_carriers_along_the_best_direction": {"median_speed_km_per_s": 1.5, "median_lifetime_ps": 13, "percent_of_heat_capacity_that_carries_half_the_heat": 1.2}, "heat_carriers_along_the_worst_direction": {"median_speed_km_per_s": 1.2, "median_lifetime_ps": 18, "percent_of_heat_capacity_that_carries_half_the_heat": 0.35}, "frequency_below_which_heat_is_carried_cm-1": {"50%": 43, "90%": 102}, "percent_of_heat_by_frequency_cm-1": {"0 to 20": 19, "20 to 40": 25, "40 to 60": 25, "60 to 80": 14, "80 to 100": 6, "100 to 120": 4, "120 to 140": 2, "140 to 160": 2, "over 160": 3}, "percent_of_heat_by_branch": {"1": 22, "2": 31, "3": 29, "4": 4, "5": 6, "6": 1, "7 to 18": 7}, "modes_that_carry_the_most_heat": [{"branch": 3, "at": "q = (1/15, 0, 0)", "equivalent_wavevectors": 4, "frequency_cm-1": 20, "speed_km_per_s": 3.9, "lifetime_ps": 120, "percent_of_heat": 5.6}, {"branch": 3, "at": "q = (1/15, 0, 1/9)", "equivalent_wavevectors": 8, "frequency_cm-1": 25, "speed_km_per_s": 3.5, "lifetime_ps": 45, "percent_of_heat": 2.9}, {"branch": 2, "at": "q = (1/15, 1/15, 1/9)", "equivalent_wavevectors": 8, "frequency_cm-1": 21, "speed_km_per_s": 2.5, "lifetime_ps": 97, "percent_of_heat": 2.8}, {"branch": 2, "at": "q = (1/15, 1/15, 0)", "equivalent_wavevectors": 4, "frequency_cm-1": 19, "speed_km_per_s": 2.6, "lifetime_ps": 150, "percent_of_heat": 2.6}, {"branch": 1, "at": "q = (1/15, 0, 0)", "equivalent_wavevectors": 4, "frequency_cm-1": 10, "speed_km_per_s": 2.0, "lifetime_ps": 170, "percent_of_heat": 2.2}, {"branch": 2, "at": "q = (1/15, 0, 1/9)", "equivalent_wavevectors": 8, "frequency_cm-1": 16, "speed_km_per_s": 2.2, "lifetime_ps": 84, "percent_of_heat": 2.1}, {"branch": 3, "at": "q = (2/15, 1/15, 1/9)", "equivalent_wavevectors": 16, "frequency_cm-1": 43, "speed_km_per_s": 3.2, "lifetime_ps": 17, "percent_of_heat": 1.5}, {"branch": 3, "at": "q = (0, 0, 1/9)", "equivalent_wavevectors": 2, "frequency_cm-1": 17, "speed_km_per_s": 3.4, "lifetime_ps": 74, "percent_of_heat": 1.3}], "heat_capacity_weighted_anharmonic_linewidth_percent_of_frequency": 1.6, "cubic_forces_at_classical_thermal_displacements_percent_of_harmonic": 22, "four_phonon_percent_of_heat_carrying_phonons_scattering": 10, "tunnelling_percent_of_conductivity": 2}, "structure": {"origin_choice": 2, "cell": {"a": 4.45, "c": 7.487}, "sites": [["Na", "2c", 0.25, 0.25, 0.348], ["Mn", "2a", 0.75, 0.25, 0], ["Sb", "2c", 0.25, 0.25, 0.7798]], "relaxed_in": "r²SCAN", "starting_structure": "a calculated one from the Materials Project"}, "ground_state": {"method": "r²SCAN", "program": "dft", "energy_above_hull_meV_per_atom": 0, "magnetic_order": "antiferromagnetic"}, "notes_on_the_results": {"notes": ["The conductivity would be 13% higher without four-phonon scattering, and 2% lower in the relaxation-time approximation.", "Our own correction for the longest sound waves, which phono3py's mesh samples poorly, gives 10% of the conductivity.", "By the fitted force constants, the lowest optical mode at Γ is 74 cm⁻¹, moving the atoms mostly perpendicular to c, with 74% of its kinetic energy on Sb and 18% on Mn; and the lowest mode of the waves that double the cell, at Z, is 29 cm⁻¹, moving the atoms mostly perpendicular to c, with 64% of its kinetic energy on Sb and 30% on Mn. Under 40 cm⁻¹ the fit can be off by tens of cm⁻¹, and can hide a weak instability. A mode can be low because its atoms are heavy, so these shares needn't show which atom is held most loosely.", "A separate calculation of its harmonic spectrum, by frozen waves, found no imaginary mode at its own wavevectors.", "The remaining notes are on the crystal's structure and ground state.", "Without a U, the gap in r²SCAN of a compound with moments on an open d shell can be several times too narrow."]}, "run_times": {"this_property": ["Drawing of randomly displaced supercells: 1 s on 4 vCPUs (AMD EPYC).", "r²SCAN single point, 76 runs (spin-polarised): from 10 s (24 atoms, 12 k-points) to 39 s (30 atoms, 3×3×3 k-mesh) on 16 vCPUs, summing to 20 min.", "r²SCAN single point, 36 runs (spin-polarised): from 17 s (18 atoms, 12 k-points) to 29 s (24 atoms, 2×2×2 k-mesh) on 4 vCPUs (AMD EPYC), summing to 14 min.", "PBEsol+U single point, 3 runs (6 atoms, spin-polarised): from 5 s (75 k-points) to 13 s (288 k-points) on 4 vCPUs (AMD EPYC), summing to 30 s.", "PBEsol+U relaxation (6 atoms, 128 k-points, spin-polarised, 5 steps): 14 s on 4 vCPUs (AMD EPYC).", "PBEsol+U single point with band energies, 6 runs (6 atoms, 294 k-points, spin-polarised): from 10 s (bands at 6 k-points) to 24 s (bands at 98 k-points) on 4 vCPUs (AMD EPYC), summing to 82 s.", "PBEsol+U DFPT permittivity and Born charges with their ground state (6 atoms, 150 k-points, 600-point k-mesh for the density and further k-points of its own for the field's response, spin-polarised): 62 s on 16 vCPUs (AMD EPYC).", "phono3py and FourPhonon, phonon Boltzmann transport with three-phonon scattering and randomly sampled four-phonon processes, after a fit of force constants to given forces (6 atoms, 2,025 three-phonon q-points): 3.4 min on 16 vCPUs (AMD EPYC).", "Together these used 7.6 vCPU-hours."]}}